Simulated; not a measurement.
{"formula": "Mo2Mn3Fe", "space_group": "P6_3/mmc", "property": "orbital make-up of the electronic states", "method": {"name": "r²SCAN, with Löwdin's projections of the states", "program": "our DFT code", "known_error": "In our tests on 61 crystals, our DFT code and VASP agreed within 0.05 eV on a centre and 1 point on a share nine times in ten, but another choice of orbitals often changes a share by 10 to 60% of itself, and typically moves a centre by 0.1 eV, or by 0.3 for an early metal's d and 0.7 for a metal's p."}, "notes": ["Our DFT code projects the states on free atoms' orbitals, made orthogonal by Löwdin's method, and our own script averages over energy, so counts and shares are approximate.", "A shell's centre is the mean energy of the middle 80% of its filled states, over all its element's atoms, and its marks are the means around their 10% and 90% points. Its count includes its share of the bonds, so a formally empty shell has one too.", "Energies are from the Fermi level, and states are counted down to −12 eV, or −17 for Mo 4d. A shell may have gaps between its marks, so its centre is a mean and needn't be a level. Weight in a distant band can pull a mark far out, and the centre too.", "Densities of states are of both spins, and are converged to about 5%, except beside narrow peaks and in dips. Those at the Fermi level are averaged over about 0.1 eV, so beside a steep edge they take in its tail.", "The rest of the states lies in shells that aren't named, such as most elements' outer s, or in no orbital, as between the atoms. Most metals' empty p shells aren't projected on, so their neighbours' counts and shares take in part of that weight.", "The remaining notes are on the crystal's structure and ground state.", "r²SCAN puts the magnetic metals Cr, Fe and Co too low in energy beside many of their compounds, so one that has been made can seem unstable, most of all where that element is among its competing phases.", "r²SCAN can give a metal moments that are too large, or that the real one lacks, and can choose the wrong order."], "caution": "The crystal's structure or ground state is in some doubt; see the notes after the results.", "values": {"filled_shells": {"Mo 4d": {"electrons_per_atom": 5.4, "centre_eV": -2.38, "lower_mark_eV": -4.7, "upper_mark_eV": -0.5}, "Mn 3d": {"electrons_per_atom": 5.8, "centre_eV": -2.7, "lower_mark_eV": -4.5, "upper_mark_eV": -0.7}, "Fe 3d": {"electrons_per_atom": 6.8, "centre_eV": -2.6, "lower_mark_eV": -4.4, "upper_mark_eV": -0.7}}, "states_at_the_fermi_level_per_eV_per_atom": 0.75, "mean_states_per_eV_per_atom_in_ranges_from_the_fermi_level": {"−1.5 to 0 eV": 1.14, "−0.3 to 0 eV": 0.86, "0 to 0.3 eV": 0.74, "0 to 1.5 eV": 1.07}, "shares_at_the_fermi_level_percent": {"Mn 3d": 47, "Mo 4d": 30, "Fe 3d": 14, "the rest": 9}, "states_at_the_fermi_level_per_eV_per_atom_of_its_element": {"Mo 4d": 0.68, "Mn 3d": 0.7, "Fe 3d": 0.64}}, "structure": {"cell": {"a": 4.777, "c": 7.826}, "sites": [["Mo", "4f", "1/3", "2/3", 0.0652], ["Mn", "6h", 0.8296, 0.6592, 0.25], ["Fe", "2a", 0, 0, 0]], "relaxed_in": "r²SCAN", "starting_structure": "a calculated one from the Open Quantum Materials Database"}, "ground_state": {"method": "r²SCAN", "program": "our DFT code", "energy_above_hull_meV_per_atom": 144, "magnetic_order": "ferrimagnetic"}, "notes_on_the_results": {"notes": ["Within 1.5 eV of the Fermi level the density of states, per eV and atom and averaged over about 0.1 eV, is highest (1.47) at +1.00 eV. Within 1.5 eV of the Fermi level it is lowest (0.69) at +0.10 eV.", "The remaining notes are on the crystal's structure and ground state.", "A non-collinear magnetic order, of which none was calculated, is likely to be lower.", "In its magnetic order, a distortion strains the crystal by up to 1.3% and shifts atoms by up to 0.02 Å, which is averaged out in the structure that is given."]}, "run_times": {"this_property": ["Our DFT code, r²SCAN single point with density of states (12 atoms, 405 k-points, 2,304-point k-mesh for the density of states, spin-polarised): 92 s on 16 vCPUs (AMD EPYC)."]}}